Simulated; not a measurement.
{"formula": "C10H6CuN4O4", "space_group": "P2_1/c", "property": "magnetic ground state among collinear orders", "method": {"name": "r²SCAN+rVV10", "program": "dft", "known_error": "On insulators without a U in our tests, it told rightly whether a magnet has a net moment or is an antiferromagnet in 124 of 135, missed measured ordered moments by 0.4 μB on average, and gave an order to 9 of 22 that really have none. Its competing phases and elements may have used any of our builds. Put on one zero, their energies agreed within 0.13 meV per atom in nine of ten, but about one magnetic run in fifty ended in another state."}, "notes": ["The moments are spins alone, and a site's is that within a sphere whose radius is about 0.4 of its atom's shortest bond.", "A label such as O1 counts that element's sites, in the structure's order.", "r²SCAN binds monovalent Cu in oxides too weakly against divalent Cu and the metal, by about 0.1 eV for each Cu atom in our test against measurement. So it makes Cu₂O unstable against CuO and Cu, though the real one is stable.", "Without a U, the gap in r²SCAN+rVV10 of a compound with moments on an open d shell can be several times too narrow."], "caution": "Some of these results are doubtful; see the notes after them.", "structure": {"cell": {"a": 5.112, "b": 13.039, "c": 7.338, "beta": 91.19}, "sites": [["Cu", "2a", 0, 0, 0], ["C", "4e", 0.0174, 0.2274, 0.0474], ["C", "4e", 0.0842, 0.6762, 0.9904], ["C", "4e", 0.3241, 0.6714, 0.0825], ["C", "4e", 0.3344, 0.6559, 0.607], ["C", "4e", 0.4525, 0.5572, 0.6798], ["O", "4e", 0.3065, 0.0221, 0.157], ["O", "4e", 0.3289, 0.0574, 0.7467], ["N", "4e", 0.1093, 0.6438, 0.5122], ["N", "4e", 0.4498, 0.7446, 0.6417], ["H", "4e", -0.0202, 0.6082, 0.9455], ["H", "4e", 0.1967, 0.2163, 0.1267], ["H", "4e", 0.4168, 0.5985, 0.1128]], "relaxed_in": "r²SCAN+rVV10", "starting_structure": "a measured one from the Crystallography Open Database"}, "values": {"magnetic_order": "ferromagnetic", "kind_of_order_is_decided_in_this_method": false, "net_moment_μB_per_formula_unit": 1.0, "magnetisation_T": 0.048, "site_moments_μB": {"Cu": 0.65, "O1": 0.06, "N1": 0.05}, "list_of_orders": [{"order": "spins opposed in all of the Cu–Cu pairs at 5.11 Å, none at 7.34 Å and none at 7.48 Å", "energy_meV_per_magnetic_atom": -0.1}, {"order": "spins opposed in all of the Cu–Cu pairs at 5.11 Å, all at 7.34 Å and half at 7.48 Å", "energy_meV_per_magnetic_atom": -0.1}, {"order": "spins opposed in all of the Cu–Cu pairs at 5.11 Å, none at 7.34 Å and half at 7.48 Å", "energy_meV_per_magnetic_atom": -0.1}, {"order": "spins opposed in all of the Cu–Cu pairs at 5.11 Å, none at 7.34 Å and all at 7.48 Å", "energy_meV_per_magnetic_atom": -0.1}, {"order": "parallel spins", "energy_meV_per_magnetic_atom": 0}]}, "ground_state": {"method": "r²SCAN+rVV10", "program": "dft", "energy_above_hull_meV_per_atom": 232}, "notes_on_the_results": {"notes": ["By their coarse meshes of k-points, the list's energies can be several meV off.", "The lowest orders that were compared lie within 1 meV per magnetic atom of each other, so in this method the crystal would order only below about 10 K, if at all, unless other pairs of spins couple more strongly.", "Its volume ends 6% smaller than in the measured structure from which it began. The calculation leaves out thermal and zero-point expansion.", "The magnetic order is undecided, since the lowest states are too close to rank with confidence. One of them has opposed spins and no net moment, and the values are for another.", "This is the lowest state found from nine collinear starts. The list's distances and energies, per Cu, are from rougher runs with fewer k-points, on the structure relaxed from parallel spins. The differences below zero are too small for those runs to tell, and the lowest had no final run. In the rougher runs, an opposed order at −0.1 meV per Cu has a gap in r²SCAN+rVV10 that is 0.08 eV wider than parallel spins'. The list leaves out further states, from 0.0 up."]}}